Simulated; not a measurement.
{"formula": "PrMn2", "space_group": "P6_3/mmc", "property": "magnetic ground state among collinear orders", "method": {"name": "r²SCAN", "program": "our DFT code", "known_error": "On metals of V to Ni other than oxides and halides in our tests, it told rightly whether a magnet has a net moment or is an antiferromagnet in 82 of 96, made strong magnets' net moments 14% too large on average, and gave moments to 13 of 22 that have no magnetic order. Its competing phases and elements may have used any of our builds. Put on one zero, their energies agreed within 0.13 meV per atom in nine of ten, but about one magnetic run in fifty ended in another state."}, "notes": ["The moments are spins alone, and a site's is that within a sphere whose radius is about 0.4 of its atom's shortest bond.", "A label such as Mn1 counts that element's sites, in the structure's order.", "Moments that are too large can reverse the polarisation's sign, as they do in iron.", "Pr is calculated as trivalent, with its 4f electrons held in the core, so their moment and levels are left out. Its PAW file is pslibrary's, regenerated with an added f projector that was set by agreement with VASP.", "In our tests r²SCAN made most magnetic metals' net moments too large, a few by over half. A weak moment can be several times too large, and even a large one may not be real.", "r²SCAN's large moments on Mn made several metals' volumes over 5% too large in our tests."], "caution": "Some of these results are doubtful; see the notes after them.", "structure": {"cell": {"a": 5.704, "c": 9.28}, "sites": [["Pr", "4f", "1/3", "2/3", 0.0646], ["Mn", "2a", 0, 0, 0], ["Mn", "6h", 0.8359, 0.6718, 0.25]], "relaxed_in": "r²SCAN", "starting_structure": "a calculated one from the Materials Project"}, "values": {"magnetic_order_without_4f_moments": "ferrimagnetic", "kind_of_order_is_decided_in_this_method": false, "net_moment_without_4f_moments_μB_per_formula_unit": 0.09, "magnetisation_without_4f_moments_T": 0.016, "site_moments_without_4f_moments_μB": {"Mn1": 4.02, "Mn2": [4.09, -3.97, -4.0]}, "spin_polarisation_at_fermi_level_percent_without_4f_moments": -41, "list_of_orders": [{"order": "spins opposed in 2/3 of the Mn2–Mn2 pairs at 2.69 Å, 2/3 of the Mn1–Mn2 pairs at 2.82 Å, none of the Mn1–Mn1 pairs at 4.71 Å, 2/3 of the Mn2–Mn2 pairs at 4.92 Å and 2/3 at 4.96 Å", "energy_meV_per_magnetic_atom": -178}, {"order": "the ground state's order (spins opposed in 2/3 of the Mn2–Mn2 pairs at 2.69 Å, 2/3 of the Mn1–Mn2 pairs at 2.82 Å, none of the Mn1–Mn1 pairs at 4.71 Å, 2/3 of the Mn2–Mn2 pairs at 4.92 Å and 1/3 at 4.96 Å)", "energy_meV_per_magnetic_atom": -175}, {"order": "spins opposed in 2/3 of the Mn2–Mn2 pairs at 2.69 Å, half of the Mn1–Mn2 pairs at 2.82 Å, all of the Mn1–Mn1 pairs at 4.71 Å, 2/3 of the Mn2–Mn2 pairs at 4.92 Å and 2/3 at 4.96 Å", "energy_meV_per_magnetic_atom": -154}, {"order": "parallel spins on Mn1 and Mn2 with Pr opposed", "energy_meV_per_magnetic_atom": 0}]}, "ground_state": {"method": "r²SCAN", "program": "our DFT code", "energy_above_hull_meV_per_atom": 38}, "notes_on_the_results": {"notes": ["Another order lies about as low in the rougher runs, and the net moment is small, so the kind of order isn't decided.", "By their coarse meshes of k-points, the list's energies can be several meV off.", "The polarisation is averaged over about 0.1 eV, and is negative since it favours the minority spin.", "Spins are opposed in 2/3 of the Mn2–Mn2 pairs at 2.81 Å and in 2/3 of the Mn1–Mn2 pairs at 2.83 Å.", "This is the lowest state found from 31 collinear starts. The list's distances and energies, per Mn, are from rougher runs with fewer k-points, on the structure relaxed from parallel spins. With the two compared states relaxed and with the full k-points, this state lies 200 meV per Mn below the state whose large Mn spins are parallel. The order that is lowest in the list ends 1.5 meV per Mn above this one. The list leaves out further states, from −147 up.", "By our own fit to the orders' energies, the couplings compete. So a non-collinear order, which this search leaves out, may be lower.", "In its magnetic order, a distortion strains the crystal by up to 1.5% and shifts atoms by up to 0.09 Å, which is averaged out in the structure that is given."]}}